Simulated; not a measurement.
{"formula": "NaCmF4", "space_group": "P3", "property": "electric field gradients and quadrupole couplings", "method": {"name": "r²SCAN", "program": "dft", "known_error": "In our tests on 74 crystals, none a known magnet or with a U, 83 quadrupole couplings lay typically 10% from the measured ones, but small ones can be far off, and in four salts with nearly degenerate d orbitals Fe's Mössbauer splittings were mostly 1.6 to 3 times too large."}, "notes": ["The gradients are for atoms at rest. Vzz is the tensor's principal value of largest size. A coupling is the size of eQVzz/h, for the isotope's tabulated quadrupole moment Q (Stone, IAEA, INDC(NDS)-0833, 2021). A site's number counts its element's sites in the structure's order.", "Spin–orbit coupling is left out, which can move the gradients at and beside Cm. In our tests it moved some heavy elements' by next to nothing, and Bi's in Bi₂Se₃ by over half.", "The gradients are those of the magnetic state, whose order, uneven filling of the orbitals or slight distortion can give a site a gradient or an asymmetry that the structure's symmetry forbids. Where it makes a site's atoms differ, the largest is given. An NQR line leaves out the hyperfine field of that order, which would split it.", "The remaining notes are on the crystal's structure and ground state.", "Nearly all the compounds of Cm from which the hull is built are copies of like elements' compounds, so a missing competing phase is likelier than usual.", "The gap of a halide in r²SCAN is typically 25 to 35% too narrow, by our tests.", "With spin–orbit coupling a gap in r²SCAN is usually too narrow, so it needn't be nearer the real one than the gap without.", "r²SCAN can choose the wrong magnetic order, or give one to a crystal that really has none."], "caution": "Some of these results are doubtful; see the notes after them.", "structure": {"cell": {"a": 6.07, "c": 7.401}, "sites": [["Na", "1a", 0, 0, 0], ["Na", "1a", 0, 0, 0.4962], ["Na", "1b", "1/3", "2/3", 0.1088], ["Cm", "1b", "1/3", "2/3", 0.6065], ["Cm", "1c", "2/3", "1/3", 0.3417], ["Cm", "1c", "2/3", "1/3", 0.856], ["F", "3d", 0.0748, 0.3753, 0.8388], ["F", "3d", 0.0763, 0.3793, 0.3696], ["F", "3d", 0.3951, 0.3079, 0.6002], ["F", "3d", 0.3947, 0.3045, 0.0997]], "relaxed_in": "r²SCAN", "starting_structure": "a guess, made by putting other elements into another crystal's structure, with its cell estimated from like compounds, by learned potentials and a fit to DFT's volumes"}, "values": {"sites": {"Na1": {"Vzz_1e21_V_per_m2": 1.28, "asymmetry": 0.0, "Vzz_axis": "along c", "isotope": "23Na", "quadrupole_coupling_size_MHz": 3.21, "highest_NQR_line_MHz": 1.61}, "Na2": {"Vzz_1e21_V_per_m2": 1.43, "asymmetry": 0.0, "Vzz_axis": "along c", "isotope": "23Na", "quadrupole_coupling_size_MHz": 3.59, "highest_NQR_line_MHz": 1.8}, "Na3": {"Vzz_1e21_V_per_m2": 0.3, "asymmetry": 0.0, "Vzz_axis": "along c", "isotope": "23Na", "quadrupole_coupling_size_MHz": 0.746, "highest_NQR_line_MHz": 0.373}, "Cm1": {"Vzz_1e21_V_per_m2": null}, "Cm2": {"Vzz_1e21_V_per_m2": null}, "Cm3": {"Vzz_1e21_V_per_m2": null}, "F1": {"Vzz_1e21_V_per_m2": 2.51, "asymmetry": 0.97}, "F2": {"Vzz_1e21_V_per_m2": 2.63, "asymmetry": 0.48}, "F3": {"Vzz_1e21_V_per_m2": -2.16, "asymmetry": 0.41}, "F4": {"Vzz_1e21_V_per_m2": -2.89, "asymmetry": 0.29}}}, "ground_state": {"method": "r²SCAN", "program": "dft", "energy_above_hull_meV_per_atom": 0, "magnetic_order": "ferrimagnetic", "kind_of_order_is_decided_in_this_method": false}, "notes_on_the_results": {"notes": ["In 10²¹ V/m², Vzz comes out as −7.57 (asymmetry 0.00) at Cm1, −8.6 (asymmetry 0.00) at Cm2 and −7.7 (asymmetry 0.00) at Cm3. That isn't given as a value, since the f shell may be partly filled, and this calculation can't be relied on for which of its orbitals are filled.", "Where the asymmetry is near 1, Vzz's sign and axis say little.", "The remaining notes are on the crystal's structure and ground state.", "The magnetic order is undecided, since the lowest states are too close to rank with confidence."]}, "run_times": {"this_property": ["r²SCAN single point with electric field gradients (18 atoms, 144 k-points, spin-polarised): 44 s on 16 vCPUs (Intel Xeon)."]}}